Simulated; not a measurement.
{"film": "Ru", "face": "Ru(0001)", "precursor": "Ru(CH2CHCH2)2(cod)", "co_reactants": ["CH3CH(CH3)OH"], "abbreviations": {"cod": "1,5-cyclooctadiene, C8H12"}, "about": "A calculated cycle of thermal atomic layer deposition (ALD), in growth on one face of the film itself, so it says nothing of nucleation on another material. Its values are calculated, and use a measurement only where they say so. The precursor and the process may never have been tried, and volatility wasn't calculated. * marks an adsorbed species, (g) a gas and (s) a solid. Formulas show which atoms are joined, and no multiple bonds.", "caveat": "In rev-vdW-DF2's tests of this slab with Cl, CO and an adatom, a finer k-mesh than the energies' moved an energy of adsorption by up to 0.01 eV (0.5%), a wider cell (where the site was the same) by 0.01 eV (0.6%), and more held layers by 0.07 eV (3.3%), where the percentages are of those energies' mean size.", "series": ["Thermal ALD on Ru(0001) with CH3CH(CH3)OH, in which the metal's precursor changes", "Thermal ALD on Ru(0001) from Ru(CH2CHCH2)2(cod), in which the co-reactant changes", "Thermal ALD from Ru(CH2CHCH2)2(cod) and CH3CH(CH3)OH, in which the film or its face changes"], "conditions": "Ru(CH2CHCH2)2(cod) at 10 Pa for 2 s, then CH3CH(CH3)OH at 100 Pa for 10 s, each followed by 5 s in vacuum.", "method": {"slab": "The slab was cut from the crystal at rev-vdW-DF2's lattice (a = 2.711, c = 4.276 Å), and is 6.4 Å thick, with its lowest 50% of atoms held.", "dft": "Plane-wave PAW DFT in our DFT code. Each adsorbed fragment and each step was calculated alone on a slab about 11 to 14 Å wide. Learned potentials proposed poses and paths, and rev-vdW-DF2 gave the structures and the adsorbates' harmonic vibrations. r²SCAN+rVV10, optB88-vdW and RPBE are single points on those. optB88-vdW is close kin to rev-vdW-DF2, so their agreement shows little. RPBE has no dispersion, and can leave a molecule unbound on those structures, which acts as a false barrier to its landing, so its kinetics means little for bulky precursors.", "network": "The steps were listed by rule: the loss of each ligand, the scissions of small fragments, chosen transfers of H and of ligands, and the ways to volatile products. A step outside that list may be faster. A metal complex or silane that any of our cycles doses is taken only in the pose in which it lands, even where a step makes it on the face. Some have a form that is lower by 0.2 to about 2 eV, so such a step can be far too slow. A larger ligand breaks down only by the one or two routes that a rough search with the learned potential PET-MAD found easiest, and takes H in one order. That choice matters: for one Ru precursor, adding other cycles' carbon fragments cut the growth 7 to 600 times, and the precursor's own deposition thousands of times.", "rates": "Harmonic transition-state theory, on the adsorbates' own modes less a saddle's lowest, with those under 50 cm⁻¹ raised to that, and ideal gases with their full entropy. There's no tunnelling, and equivalent paths count once. Diffusion and a molecule's landing in its adsorbed state are assumed to have no barrier. An atom joins or leaves a solid, with no barrier, as a bare adatom. On a flat face a lone one usually lies well above the solid, so the last ligand may leave more easily at a real step or island. A metal atom can also do so with one of the face's O, as at a kink, and in a further run with one halogen. Either can give etching, which may or may not be real. Where DFT's layers of a compound film's own elements, or of Al or Zn, gather into islands, atoms also pass straight between those and the solids, which can speed etching as well as growth, though a step's values are a lone adatom's. Other atoms first have to leave theirs.", "simulation": "Our own mean-field rate equations, with 15 sites a nm² and nothing fitted to measurements, ran from the clean face for up to 100 cycles. Residues can go on building up for thousands, so even a growth that isn't marked as still changing may later fall, or stop. By-products never return, one with a metal, Si or B but no C or H leaves no faster than its vapour pressure in that functional allows (where it isn't also a reactant, and the calculated solids and 100 Pa of O2 can make it up; RPBE's is often many powers of ten above the others', and can give false etching), and the face keeps its structure. In a cycle, residues stay on top and block the face, and a solid that their chemical potentials favour is only noted. The precursor was also run by itself, on the steps that all its cycles on this face share, and once more with its metal's carbides, nitrides, oxides and phosphides free to grow and one atomic layer of the film within reach. Any carbon of its own can also become graphite, with no barrier, in a third such run, and in no other. In those three its own O, and its N except on a nitride, are crowded as its other fragments are. No other solid has a surface of its own, so the model can miss the growth of an oxide that ends a real window. The cycles ended sooner only where they repeated exactly, or were very slow to integrate. Any others are marked as still changing if their deposit varied by over 5% plus 0.005 atoms a nm² in the last 30, unless they swing. A swing's mean can depend on the time steps. Bare foreign adatoms that are under 1e-20 a site name no solid, unless the face also holds islands of them, or bare carbon chains.", "crowding": "A fragment's binding weakens as in DFT's layers of it, or of one with the same two or more atoms other than H, and steeply beyond the densest, which a small cell can make too sharp for a large ligand. Any other, and NH3, is raised by the layer's spreading pressure times its van der Waals footprint, and if it's volatile by at most its binding. Any attraction in DFT's layers is left out, unless single atoms gather into islands. A gas with a calculated vapour pressure counts as volatile above 1e-4 Pa, a sharp switch that can itself start or stop the growth. Only this cycle's own layers lend their curves, so another cycle on this face may crowd the same fragment differently. A molecule that may lie on top of the layer takes almost no room, so one that evaporates slowly can pile up past a layer. A metal complex's saddle is raised as its reactants are, and any other by the mean of its two sides. There are no hydrogen bonds between unlike species, so NH3 and H2O are hindered too much. In 5678 of our rev-vdW-DF2 calculations of a fragment or a saddle in a layer of another, made after this rule was chosen, the mean rise was 0.52 eV, and 0.80 eV by this rule, whose mean error was 0.50 eV (77% of the rises' mean size). 40% of those layers were of O, CO, Cl or F, and 75% on pure metals. A full layer can jam, since a step's products need their whole size in it, which can give a false lack of growth. Growth can be very sensitive to those sizes: making one residue 7% smaller cut one cycle's a hundredfold, and giving fragments that differ only in H their own sizes, in place of one, moved some onsets by over 200 K, in several functionals alike. The model also assumes that H crowds only H, that bare metal atoms crowd only each other, that a co-reactant's own O, N, halogen, Si, B, Al or Zn species crowd only each other (but for O beside a halide or oxide precursor), and that all the rest crowd each other. In DFT's layers those groups do crowd each other. The assumption stands in for a real layer's defects and for reactions on top of it, so the groups' amounts can add up to more than a real face holds. One further run has a single group. Where a layer was calculated in two cells, and its lone fragment binds more strongly in the wider one than in the narrower, that gain is left out, as is any smaller repulsion."}, "checks_against_measurements": ["This model missed our pass mark against published processes (70% of each outcome right, and temperatures within 50 K, better than guessing their median and 75% in order). So did an earlier version, whose cases guided its changes. It ran at its own doses, on flat faces, and is fitted to no case, but wasn't built blind to any. Growth counted, self-limited or not, at any temperature that the paper tried, unless one foreign solid stayed favoured. The figures are rev-vdW-DF2's. Its new cases are too few for a pass. Of 6 processes that grew the metal, it grew it in 3, but all of those are just old cases with one more dose. In 6 that grew an oxide or a nitride, it grew no metal, but nothing else either. For 7 precursors, its temperatures of decomposition were a mean 219 K from the published ones (42% of the absolute temperature; +162 K with its sign), or 120 K (23%; +40 K) if their carbon can become graphite, against 85 K for guessing their median. Many of the published ones are only upper bounds, and one is disputed. On the old cases, which are no test of the changes, it grew the metal in 19 of the 24 that did (RPBE in 4, and rev-vdW-DF2 in 2 if every adsorbate crowds every other), and wrongly in 3 of the 11 that didn't. It was off by 78 K (16%; +58 K) in 18 lowest reported temperatures of growth, against 47 K for guessing, and by 267 K (50%; +255 K) in 8 of decomposition, or 126 K (24%; +37 K) with graphite, against 86 K. Temperatures outside 50 to 650 °C count as those ends, and without graphite 9 of the 15 precursors didn't decompose below 650 °C. Most of the processes that grew the metal burn the ligands of Ru, Rh or Ir, and none confirms the model's growth from a chloride, or of a silicide or an aluminide.", "Against the tabulated enthalpies of 26 whole reactions of 12 precursors (halides, carbonyls and RuO₄), for each molecule of precursor, the mean absolute error was 1.57 eV (47% of the mean size) in rev-vdW-DF2, 1.59 (47%) in r²SCAN+rVV10, 1.94 (57%) in optB88-vdW and 1.76 (52%) in RPBE. Every one was too far uphill in every method, so the methods' spread doesn't show this error. VASP repeated three of them in all but RPBE, and was a further 0.05 to 0.36 eV uphill (2% to 13% of the error). In rev-vdW-DF2, 93 differences between them of over 0.3 eV (5.1 on average) were 15% off, and 95% had the right sign. So rev-vdW-DF2 missed our pass mark (0.5 eV and 15%). For 3 that burn two precursors' ligands, the mean absolute error was 5.53 eV (8.9% of the mean size) in rev-vdW-DF2, 4.46 (7.1%) in r²SCAN+rVV10, 5.67 (9.1%) in optB88-vdW and 4.88 (7.8%) in RPBE. So rev-vdW-DF2 missed our pass mark (the same).", "Against 15 barriers of small molecules on Ru, Rh, Ir and NiAl, derived from measurements (three are those of functionals that match molecular beams, one of them RPBE), the mean absolute error was 0.41 eV (46% of the mean size) in rev-vdW-DF2, 0.50 (55%) in r²SCAN+rVV10, 0.35 (39%) in optB88-vdW and 0.16 (18%) in RPBE. On average rev-vdW-DF2 put the 7 from the gas 0.56 eV (77%) too low, the 5 splittings on the surface 0.29 eV (31%) too low and the 3 recombinations 0.28 eV (22%) too high. In rev-vdW-DF2, 29 differences between them of over 0.2 eV (0.87 on average) were 58% off, and 86% had the right sign. So rev-vdW-DF2 missed our pass mark (0.2 eV and 25%, with differences under 50% off and 85% right in sign). RPBE met it. Trends between faces are barely tested. No measured case had a halogen, a precursor or a large ligand, or was on Mo or a silicide.", "Against 9 binding energies of H, O and small molecules on Ru, Rh and Ir, derived from measurements, the mean absolute error was 0.33 eV (29% of the mean size) in rev-vdW-DF2, 0.49 (43%) in r²SCAN+rVV10, 0.33 (29%) in optB88-vdW and 0.29 (25%) in RPBE. In rev-vdW-DF2, all of them were too strong. RPBE's error is mostly that of NH₃ and two alkanes, which it binds too weakly or not at all. In rev-vdW-DF2, 7 differences between them of over 0.2 eV (0.61 on average) were 25% off, and 100% had the right sign. So rev-vdW-DF2 missed our pass mark (0.2 eV and 25%, with differences under 50% off and 85% right in sign). Trends between faces are barely tested. No measured case had a halogen, a precursor or a large ligand, or was on Mo or a compound."], "this_network": {"fragments": 102, "steps": {"with a saddle": 138, "with no saddle on their lowest proposed path": 3, "with an estimated top": 4}, "layers": 12}, "how_steps_are_given": "Each functional's list is the reaction energy and the barrier (electronic, in eV), and log10 of the rate constant per second at 200, 300 and 400 °C. All are for the bare face, and count from reactants that lie apart, so crowding changes them. A rate is the constant times each reactant's coverage, and a landing's is for one site at its dose's pressure. The bonds and the prefactor are rev-vdW-DF2's, and the prefactor goes with the electronic barrier at 300 °C. The lists of fastest steps rank only scissions, chosen transfers and desorption, and not additions or most other reverse steps, which may be faster.", "cycle": {"simulation": "rev-vdW-DF2's at 400 °C", "outcome": "no growth of Ru, with solid C favoured", "route": "A closed route for one unit of film, which doesn't run at any useful rate. It's pieced together from the commonest steps in any of that simulation's cycles, with a preference for taking up a co-reactant and for ordinary by-products.", "net": {"reaction": "Ru(CH2CHCH2)2(cod)(g) + 3 CH3CH(CH3)OH(g) → Ru(s) + 3 CH3C(CH3)O(g) + 14/3 CH3CHCH2(g)", "electronic energy, and free energy at 200, 300 and 400 °C with each gas at 1 bar, in eV": {"rev-vdW-DF2": [0.82, -3.51, -4.32, -5.13], "r²SCAN+rVV10": [1.11, -3.22, -4.03, -4.84], "optB88-vdW": [0.65, -3.68, -4.5, -5.3], "RPBE": [-1.18, -5.51, -6.33, -7.13]}, "agreement": "The functionals agree on the sign at 300 °C, where they differ by up to 2.30 eV, or 48% of its mean size.", "by_other_methods": {"about": "Enthalpy at 298 K, partly from measurement. The gases and the solid's free atoms are in each method, in Gaussians, with rev-vdW-DF2's vibrations. The atoms condense by their elements' measured enthalpies of sublimation (CRC Handbook, 2000), and a compound forms from its elements in rev-vdW-DF2. It has no spin–orbit coupling, whose lowering of a heavy atom would put deposition further downhill. No rate or simulation uses it. Against the tabulated enthalpies of 12 reductions of gaseous halides and oxides by H₂, the mean absolute error was 0.46 eV (20% of the mean size) in ωB97M-V, 0.55 (23%) in ωB97M(2) and 0.35 (15%) in CCSD(T). So ωB97M-V missed our pass mark (0.5 eV and 15%). On the 26 reactions by which the slabs' methods were checked, the mean absolute error was 0.72 eV (21% of the mean size) in ωB97M-V, 0.85 (25%) in ωB97M(2) and 0.32 (9.4%) in CCSD(T). On the 3 that burn ligands, the mean absolute error was 1.68 eV (2.7% of the mean size) in ωB97M-V, 1.68 (2.7%) in ωB97M(2) and 0.32 (2.1%) in CCSD(T) (on the 1 that gave a value). No scored case had Rh or Ir.", "enthalpy_at_25_°C_eV": {"CCSD(T)": 0.64, "ωB97M-V": -0.06, "ωB97M(2)": 0.95}}}, "doses": [{"dose": "Ru(CH2CHCH2)2(cod)", "sum": "Ru(CH2CHCH2)2(cod)(g) + 3 CCHCHC* → Ru(s) + 14/3 CH3CHCH2(g) + 6 C2*", "steps": [{"step": "Ru(CH2CHCH2)2(cod)(g) → Ru(CH2CHCH2)2(cod)*", "rev-vdW-DF2": [-1.47, 0.0, 3.7, 3.6, 3.6], "r²SCAN+rVV10": [-1.88, 0.0, 3.7, 3.6, 3.6], "optB88-vdW": [-1.45, 0.0, 3.7, 3.6, 3.6], "RPBE": [0.48, 0.48, -5.5, -4.6, -4.0]}, {"step": "Ru(CH2CHCH2)2(cod)* → Ru(CH2CHCH2)(cod)* + CH2CHCH2*", "note": "Its top isn't a converged saddle, but is held where a learned potential's was.", "rev-vdW-DF2": [-2.39, 0.43, 9.5, 10.2, 10.7], "r²SCAN+rVV10": [-2.73, 0.46, 9.3, 10.0, 10.5], "optB88-vdW": [-2.0, 0.44, 9.5, 10.2, 10.7], "RPBE": [-1.31, 0.44, 9.5, 10.2, 10.7], "log10_prefactor": 14.0}, {"step": "Ru(CH2CHCH2)(cod)* → Ru(cod)* + CH2CHCH2*", "rev-vdW-DF2": [-0.22, 0.23, 11.2, 11.7, 12.0], "r²SCAN+rVV10": [-0.25, 0.27, 10.8, 11.3, 11.7], "optB88-vdW": [-0.23, 0.16, 12.0, 12.3, 12.5], "RPBE": [-0.41, 0.08, 12.8, 13.0, 13.1], "bonds_at_the_saddle": "Ru–C 3.07 Å", "log10_prefactor": 13.7}, {"step": "Ru(cod)* → Ru(cyclo[CCH2CH2CHCHCH2CH2CH])* + H*", "rev-vdW-DF2": [-0.49, 0.21, 11.7, 11.9, 12.0], "r²SCAN+rVV10": [-0.56, 0.21, 11.7, 11.9, 12.0], "optB88-vdW": [-0.36, 0.32, 10.6, 11.0, 11.2], "RPBE": [-0.09, 0.35, 10.3, 10.7, 11.0], "bonds_at_the_saddle": "C–H 1.53 Å", "log10_prefactor": 13.7}, {"step": "Ru(cyclo[CCH2CH2CHCHCH2CH2CH])* → Ru* + cyclo[CCH2CH2CHCHCH2CH2CH]*", "note": "Its top isn't a converged saddle, but is held where a learned potential's was.", "rev-vdW-DF2": [-0.08, 1.02, 2.7, 4.5, 5.8], "r²SCAN+rVV10": [-0.18, 1.01, 2.8, 4.5, 5.8], "optB88-vdW": [0.08, 1.02, 2.7, 4.5, 5.8], "RPBE": [0.38, 1.38, -1.1, 1.3, 3.1], "log10_prefactor": 13.4}, {"step": "cyclo[CCH2CH2CHCHCH2CH2CH]* → cyclo[CCCH2CH2CHCHCH2CH2]* + H*", "rev-vdW-DF2": [-0.56, 0.07, 13.0, 13.1, 13.1], "r²SCAN+rVV10": [-0.59, 0.08, 13.0, 13.1, 13.1], "optB88-vdW": [-0.55, 0.08, 13.0, 13.1, 13.1], "RPBE": [-0.55, 0.06, 13.0, 13.1, 13.1], "bonds_at_the_saddle": "C–H 1.49 Å", "log10_prefactor": 13.7}, {"step": "cyclo[CCCH2CH2CHCHCH2CH2]* → cyclo[CCCH2CH2CHCHCH2CH]* + H*", "rev-vdW-DF2": [-0.34, 0.29, 11.2, 11.5, 11.8], "r²SCAN+rVV10": [-0.36, 0.3, 11.1, 11.4, 11.7], "optB88-vdW": [-0.2, 0.44, 9.6, 10.2, 10.7], "RPBE": [-0.14, 0.49, 9.1, 9.8, 10.3], "bonds_at_the_saddle": "C–H 1.57 Å", "log10_prefactor": 14.1}, {"step": "cyclo[CCCH2CH2CHCHCH2CH]* → cyclo[CCCH2CH2CCHCH2CH]* + H*", "rev-vdW-DF2": [-0.15, 0.31, 11.0, 11.4, 11.7], "r²SCAN+rVV10": [-0.15, 0.32, 10.8, 11.3, 11.6], "optB88-vdW": [-0.11, 0.34, 10.6, 11.1, 11.4], "RPBE": [-0.08, 0.37, 10.3, 10.9, 11.2], "bonds_at_the_saddle": "C–H 1.64 Å", "log10_prefactor": 14.1}, {"step": "cyclo[CCCH2CH2CCHCH2CH]* → cyclo[CCCH2CH2CCCH2CH]* + H*", "rev-vdW-DF2": [-0.38, 0.26, 11.3, 11.7, 11.9], "r²SCAN+rVV10": [-0.47, 0.22, 11.8, 12.1, 12.3], "optB88-vdW": [-0.32, 0.32, 10.7, 11.2, 11.5], "RPBE": [-0.32, 0.32, 10.8, 11.2, 11.5], "bonds_at_the_saddle": "C–H 1.50 Å", "log10_prefactor": 14.0}, {"step": "cyclo[CCCH2CH2CCCH2CH]* → CCH2CH2CCCH2CHC*", "rev-vdW-DF2": [-0.95, 0.44, 8.4, 9.2, 9.7], "r²SCAN+rVV10": [-1.05, 0.43, 8.5, 9.3, 9.8], "optB88-vdW": [-0.97, 0.46, 8.2, 9.0, 9.6], "RPBE": [-1.09, 0.41, 8.7, 9.4, 9.9], "bonds_at_the_saddle": "C–C 1.92 Å", "log10_prefactor": 13.0}, {"step": "CCH2CH2CCCH2CHC* → CCH2CH2CCCHCHC* + H*", "rev-vdW-DF2": [-0.16, 0.68, 7.8, 8.8, 9.5], "r²SCAN+rVV10": [-0.22, 0.69, 7.8, 8.8, 9.5], "optB88-vdW": [-0.06, 0.84, 6.2, 7.4, 8.4], "RPBE": [-0.02, 0.82, 6.4, 7.6, 8.5], "bonds_at_the_saddle": "C–H 1.55 Å", "log10_prefactor": 14.8}, {"step": "CCH2CH2CCCHCHC* → CCHCH2CCCHCHC* + H*", "rev-vdW-DF2": [-0.14, 0.5, 8.7, 9.5, 10.0], "r²SCAN+rVV10": [-0.2, 0.46, 9.1, 9.8, 10.3], "optB88-vdW": [-0.07, 0.58, 7.8, 8.8, 9.4], "RPBE": [0.02, 0.67, 6.9, 8.0, 8.7], "bonds_at_the_saddle": "C–H 1.56 Å", "log10_prefactor": 13.9}, {"step": "CCHCH2CCCHCHC* → CCH2CHC* + CCHCHC*", "rev-vdW-DF2": [-0.5, 0.86, 4.6, 6.2, 7.2], "r²SCAN+rVV10": [-0.59, 0.9, 4.2, 5.8, 6.9], "optB88-vdW": [-0.45, 0.92, 4.1, 5.7, 6.8], "RPBE": [-0.54, 0.88, 4.4, 6.0, 7.0], "bonds_at_the_saddle": "C–C 1.90 Å", "log10_prefactor": 13.7}, {"step": "CCH2CHC* → CCHCHC* + H*", "rev-vdW-DF2": [-0.41, 0.36, 10.3, 10.8, 11.1], "r²SCAN+rVV10": [-0.47, 0.34, 10.6, 11.0, 11.3], "optB88-vdW": [-0.33, 0.46, 9.3, 9.9, 10.4], "RPBE": [-0.29, 0.48, 9.1, 9.8, 10.3], "bonds_at_the_saddle": "C–H 1.50 Å", "log10_prefactor": 14.0}, {"step": "CCHCHC* → CHCHC* + C*", "times": "5", "rev-vdW-DF2": [0.28, 1.3, -0.4, 1.9, 3.6], "r²SCAN+rVV10": [0.14, 1.3, -0.4, 2.0, 3.6], "optB88-vdW": [0.3, 1.33, -0.7, 1.7, 3.4], "RPBE": [0.34, 1.35, -1.0, 1.5, 3.2], "bonds_at_the_saddle": "C–C 2.00 Å", "log10_prefactor": 13.4}, {"step": "CHCHC* → CCHC* + H*", "times": "7/3", "rev-vdW-DF2": [0.09, 0.65, 7.6, 8.6, 9.3], "r²SCAN+rVV10": [0.06, 0.66, 7.5, 8.5, 9.2], "optB88-vdW": [0.17, 0.73, 6.7, 7.9, 8.7], "RPBE": [0.14, 0.7, 7.0, 8.1, 8.9], "bonds_at_the_saddle": "C–H 1.67 Å", "log10_prefactor": 14.3}, {"step": "CCHC* → CHC* + C*", "times": "7/3", "rev-vdW-DF2": [-0.33, 0.91, 4.3, 5.9, 7.1], "r²SCAN+rVV10": [-0.47, 0.86, 4.7, 6.3, 7.4], "optB88-vdW": [-0.3, 0.95, 3.9, 5.6, 6.8], "RPBE": [-0.27, 0.96, 3.7, 5.5, 6.7], "bonds_at_the_saddle": "C–C 1.90 Å", "log10_prefactor": 13.9}, {"step": "Ru* → Ru(s)", "reaction_energy_eV": {"rev-vdW-DF2": -1.34, "r²SCAN+rVV10": -1.37, "optB88-vdW": -1.26, "RPBE": -1.24}}, {"step": "CHCHC* + H* → CH2CHC*", "times": "8/3", "rev-vdW-DF2": [0.23, 0.56, 7.1, 8.2, 8.9], "r²SCAN+rVV10": [0.26, 0.59, 6.8, 7.9, 8.7], "optB88-vdW": [0.18, 0.56, 7.1, 8.2, 8.9], "RPBE": [0.17, 0.55, 7.2, 8.3, 9.0], "bonds_at_the_saddle": "C–H 1.59 Å", "log10_prefactor": 13.1}, {"step": "CH2CHC* + H* → CH2CHCH*", "times": "8/3", "rev-vdW-DF2": [0.35, 0.59, 6.9, 8.0, 8.8], "r²SCAN+rVV10": [0.4, 0.63, 6.4, 7.6, 8.5], "optB88-vdW": [0.33, 0.59, 6.9, 8.0, 8.8], "RPBE": [0.34, 0.58, 7.0, 8.1, 8.9], "bonds_at_the_saddle": "C–H 1.57 Å", "log10_prefactor": 13.2}, {"step": "CH2CHCH* + H* → CH2CHCH2*", "times": "8/3", "rev-vdW-DF2": [0.32, 0.63, 6.4, 7.6, 8.5], "r²SCAN+rVV10": [0.4, 0.67, 6.0, 7.3, 8.2], "optB88-vdW": [0.25, 0.62, 6.5, 7.7, 8.5], "RPBE": [0.26, 0.62, 6.5, 7.7, 8.6], "bonds_at_the_saddle": "C–H 1.56 Å", "log10_prefactor": 13.2}, {"step": "CH2CHCH2* + H* → CH3CHCH2*", "times": "14/3", "rev-vdW-DF2": [0.39, 0.74, 4.8, 6.4, 7.5], "r²SCAN+rVV10": [0.47, 0.84, 3.8, 5.6, 6.8], "optB88-vdW": [0.25, 0.65, 5.8, 7.2, 8.2], "RPBE": [0.1, 0.56, 6.8, 8.0, 8.8], "bonds_at_the_saddle": "C–H 1.45 Å", "log10_prefactor": 12.9}, {"step": "CH3CHCH2* → CH3CHCH2(g)", "times": "14/3", "rev-vdW-DF2": [1.45, 1.45, 2.0, 4.7, 6.6], "r²SCAN+rVV10": [1.74, 1.74, -1.1, 2.2, 4.4], "optB88-vdW": [1.32, 1.32, 3.5, 5.9, 7.6], "RPBE": [0.36, 0.36, 13.0, 13.1, 13.1], "log10_prefactor": 17.5}, {"step": "CHC* → C2* + H*", "times": "6", "rev-vdW-DF2": [0.48, 1.31, 0.7, 2.9, 4.5], "r²SCAN+rVV10": [0.42, 1.31, 0.7, 2.9, 4.5], "optB88-vdW": [0.52, 1.35, 0.3, 2.6, 4.2], "RPBE": [0.55, 1.37, 0.0, 2.4, 4.0], "bonds_at_the_saddle": "C–H 1.60 Å", "log10_prefactor": 14.4}, {"step": "C* + H* → CH*", "times": "11/3", "rev-vdW-DF2": [-0.05, 0.79, 4.9, 6.4, 7.5], "r²SCAN+rVV10": [0.04, 0.86, 4.2, 5.8, 7.0], "optB88-vdW": [-0.11, 0.79, 5.0, 6.4, 7.5], "RPBE": [-0.12, 0.78, 5.1, 6.6, 7.6], "bonds_at_the_saddle": "C–H 1.62 Å", "log10_prefactor": 13.4}, {"step": "CH* + C* → CHC*", "times": "11/3", "rev-vdW-DF2": [0.3, 1.35, -1.4, 1.1, 2.9], "r²SCAN+rVV10": [0.41, 1.48, -2.8, 0.0, 1.9], "optB88-vdW": [0.32, 1.36, -1.5, 1.1, 2.8], "RPBE": [0.26, 1.31, -0.9, 1.5, 3.2], "bonds_at_the_saddle": "C–C 2.12 Å", "log10_prefactor": 13.0}]}, {"dose": "CH3CH(CH3)OH", "sum": "3 CH3CH(CH3)OH(g) + 6 C2* → 3 CH3C(CH3)O(g) + 3 CCHCHC*", "steps": [{"step": "CH3CH(CH3)OH(g) → CH3CH(CH3)OH*", "times": "3", "rev-vdW-DF2": [-0.91, 0.0, 5.0, 5.0, 4.9], "r²SCAN+rVV10": [-1.1, 0.0, 5.0, 5.0, 4.9], "optB88-vdW": [-0.97, 0.0, 5.0, 5.0, 4.9], "RPBE": [-0.02, 0.0, 1.2, 1.4, 1.5]}, {"step": "CH3CH(CH3)OH* → CH3CH(CH3)O* + H*", "times": "3", "rev-vdW-DF2": [-0.79, 0.7, 7.7, 8.6, 9.2], "r²SCAN+rVV10": [-0.89, 0.75, 7.1, 8.1, 8.8], "optB88-vdW": [-0.75, 0.75, 7.1, 8.1, 8.8], "RPBE": [-0.51, 0.87, 5.8, 7.1, 7.9], "bonds_at_the_saddle": "O–H 1.43 Å", "log10_prefactor": 14.7}, {"step": "CH3CH(CH3)O* → CH3C(CH3)O* + H*", "times": "3", "rev-vdW-DF2": [0.11, 0.77, 6.4, 7.6, 8.4], "r²SCAN+rVV10": [0.09, 0.79, 6.2, 7.4, 8.3], "optB88-vdW": [0.22, 0.86, 5.4, 6.8, 7.7], "RPBE": [0.39, 0.96, 4.4, 5.9, 7.0], "bonds_at_the_saddle": "C–H 1.60 Å", "log10_prefactor": 14.3}, {"step": "CH3C(CH3)O* → CH3C(CH3)O(g)", "times": "3", "rev-vdW-DF2": [1.09, 1.09, 7.0, 8.9, 10.3], "r²SCAN+rVV10": [1.31, 1.31, 4.6, 7.0, 8.6], "optB88-vdW": [1.08, 1.08, 7.1, 9.0, 10.3], "RPBE": [-0.22, 0.0, 13.0, 13.1, 13.1], "log10_prefactor": 18.5}, {"step": "C2* + H* → CHC*", "times": "6", "rev-vdW-DF2": [-0.48, 0.82, 4.7, 6.3, 7.4], "r²SCAN+rVV10": [-0.42, 0.89, 4.1, 5.7, 6.9], "optB88-vdW": [-0.52, 0.83, 4.7, 6.3, 7.3], "RPBE": [-0.55, 0.82, 4.8, 6.3, 7.4], "bonds_at_the_saddle": "C–H 1.60 Å", "log10_prefactor": 13.5}, {"step": "CHC* → CH* + C*", "times": "3", "rev-vdW-DF2": [-0.3, 1.04, 2.1, 3.9, 5.3], "r²SCAN+rVV10": [-0.41, 1.07, 1.8, 3.7, 5.1], "optB88-vdW": [-0.32, 1.03, 2.2, 4.0, 5.4], "RPBE": [-0.26, 1.05, 2.0, 3.9, 5.2], "bonds_at_the_saddle": "C–C 2.12 Å", "log10_prefactor": 13.1}, {"step": "CH* → C* + H*", "times": "3", "rev-vdW-DF2": [0.05, 0.84, 5.2, 6.6, 7.6], "r²SCAN+rVV10": [-0.04, 0.82, 5.4, 6.8, 7.8], "optB88-vdW": [0.11, 0.9, 4.6, 6.1, 7.2], "RPBE": [0.12, 0.9, 4.7, 6.2, 7.2], "bonds_at_the_saddle": "C–H 1.62 Å", "log10_prefactor": 14.1}, {"step": "CHC* + C* → CCHC*", "times": "3", "rev-vdW-DF2": [0.33, 1.23, 0.0, 2.3, 3.9], "r²SCAN+rVV10": [0.47, 1.34, -1.1, 1.4, 3.1], "optB88-vdW": [0.3, 1.25, -0.1, 2.2, 3.8], "RPBE": [0.27, 1.23, 0.1, 2.3, 3.9], "bonds_at_the_saddle": "C–C 1.90 Å", "log10_prefactor": 13.1}, {"step": "CCHC* + H* → CHCHC*", "times": "3", "rev-vdW-DF2": [-0.09, 0.56, 7.3, 8.3, 9.1], "r²SCAN+rVV10": [-0.06, 0.6, 6.9, 8.0, 8.8], "optB88-vdW": [-0.17, 0.56, 7.3, 8.4, 9.1], "RPBE": [-0.14, 0.56, 7.3, 8.4, 9.1], "bonds_at_the_saddle": "C–H 1.67 Å", "log10_prefactor": 13.3}, {"step": "CHCHC* + C* → CCHCHC*", "times": "3", "rev-vdW-DF2": [-0.28, 1.02, 2.0, 3.9, 5.3], "r²SCAN+rVV10": [-0.14, 1.16, 0.5, 2.7, 4.2], "optB88-vdW": [-0.3, 1.04, 1.8, 3.8, 5.1], "RPBE": [-0.34, 1.01, 2.1, 4.0, 5.4], "bonds_at_the_saddle": "C–C 2.00 Å", "log10_prefactor": 12.9}]}]}, "competing_reactions": {"fastest_steps_of_each_reactant_and_ligand": {"Ru(CH2CHCH2)2(cod)*": [{"step": "Ru(CH2CHCH2)2(cod)* → Ru(CH2CHCH2)(CH2CCH2)(cod)* + H*", "rev-vdW-DF2": [-2.12, 0.35, 11.9, 12.1, 12.3], "r²SCAN+rVV10": [-2.43, 0.32, 12.2, 12.4, 12.5], "optB88-vdW": [-1.65, 0.52, 10.1, 10.6, 11.0], "RPBE": [-0.76, 1.12, 3.8, 5.4, 6.5], "bonds_at_the_saddle": "C–H 1.38 Å", "log10_prefactor": 15.2}, {"step": "Ru(CH2CHCH2)2(cod)* → Ru(CH2CHCH2)(CH2CHCH)(cod)* + H*", "rev-vdW-DF2": [-2.58, 0.21, 11.8, 12.0, 12.2], "r²SCAN+rVV10": [-2.92, 0.23, 11.6, 11.8, 12.0], "optB88-vdW": [-2.2, 0.25, 11.3, 11.6, 11.8], "RPBE": [-1.27, 0.24, 11.5, 11.7, 11.9], "bonds_at_the_saddle": "C–H 1.54 Å", "log10_prefactor": 13.8}, {"step": "Ru(CH2CHCH2)2(cod)* → Ru(CH2CHCH2)(cod)* + CH2CHCH2*", "values": "as above"}, {"step": "Ru(CH2CHCH2)2(cod)* → Ru(CH2CHCH2)2(cod)(g)", "rev-vdW-DF2": [1.47, 1.47, 1.4, 4.2, 6.1], "r²SCAN+rVV10": [1.88, 1.88, -3.0, 0.6, 3.0], "optB88-vdW": [1.45, 1.45, 1.6, 4.3, 6.2], "RPBE": [-0.48, 0.0, 13.0, 13.1, 13.1], "log10_prefactor": 17.1}], "CH3CH(CH3)OH*": [{"step": "CH3CH(CH3)OH* → CH3CH(CH3)OH(g)", "rev-vdW-DF2": [0.91, 0.91, 7.3, 8.9, 9.9], "r²SCAN+rVV10": [1.1, 1.1, 5.3, 7.2, 8.5], "optB88-vdW": [0.97, 0.97, 6.7, 8.4, 9.5], "RPBE": [0.02, 0.02, 13.0, 13.1, 13.1], "log10_prefactor": 16.9}, {"step": "CH3CH(CH3)OH* → CH3CH(CH3)O* + H*", "values": "as above"}, {"step": "CH3CH(CH3)OH* → CH3CH(CH2)OH* + H*", "rev-vdW-DF2": [-0.24, 0.6, 7.2, 8.1, 8.7], "r²SCAN+rVV10": [-0.37, 0.57, 7.5, 8.3, 8.9], "optB88-vdW": [-0.09, 0.71, 6.0, 7.1, 7.9], "RPBE": [0.12, 0.86, 4.4, 5.7, 6.7], "bonds_at_the_saddle": "C–H 1.52 Å", "log10_prefactor": 13.3}], "CH2CHCH2*": [{"step": "CH2CHCH2* → CH2CHCH* + H*", "rev-vdW-DF2": [-0.32, 0.31, 10.7, 11.1, 11.4], "r²SCAN+rVV10": [-0.4, 0.27, 11.1, 11.4, 11.7], "optB88-vdW": [-0.25, 0.38, 10.0, 10.5, 10.9], "RPBE": [-0.26, 0.36, 10.2, 10.7, 11.0], "bonds_at_the_saddle": "C–H 1.56 Å", "log10_prefactor": 13.8}, {"step": "CH2CHCH2* → CH2CCH2* + H*", "rev-vdW-DF2": [-0.11, 0.4, 9.6, 10.3, 10.7], "r²SCAN+rVV10": [-0.1, 0.45, 9.2, 9.9, 10.4], "optB88-vdW": [-0.12, 0.36, 10.1, 10.7, 11.1], "RPBE": [-0.14, 0.32, 10.5, 11.0, 11.3], "bonds_at_the_saddle": "C–H 1.62 Å", "log10_prefactor": 13.8}], "cod*": [{"step": "cod* → cyclo[CCH2CH2CHCHCH2CH2CH]* + H*", "rev-vdW-DF2": [-0.43, 0.15, 12.5, 12.6, 12.7], "r²SCAN+rVV10": [-0.47, 0.15, 12.5, 12.6, 12.7], "optB88-vdW": [-0.38, 0.2, 12.0, 12.2, 12.4], "RPBE": [-0.34, 0.22, 11.8, 12.0, 12.2], "bonds_at_the_saddle": "C–H 1.54 Å", "log10_prefactor": 14.0}, {"step": "cod* → cod(g)", "rev-vdW-DF2": [2.36, 2.36, -7.3, -2.7, 0.5], "r²SCAN+rVV10": [2.85, 2.85, -12.5, -7.0, -3.1], "optB88-vdW": [2.04, 2.04, -3.9, 0.2, 3.0], "RPBE": [0.11, 0.11, 13.0, 13.1, 13.1], "log10_prefactor": 18.1}]}, "the_precursor_alone": {"about": "One dose and purge of the precursor on the clean face at 400 °C, in rev-vdW-DF2's simulation.", "gases_given_off_less_taken_up_per_nm2": {"H2(g)": 9.4, "Ru(CH2CHCH2)2(cod)(g)": -1.2}, "left_on_each_nm2": {"CCHCHC*": 4.4}, "one_of_its_routes": "Ru(CH2CHCH2)2(cod)(g) → Ru(s) + 7/2 CCHCHC* + 15/2 H2(g)", "steps": [{"step": "Ru(CH2CHCH2)2(cod)(g) → Ru(CH2CHCH2)2(cod)*", "values": "as above"}, {"step": "Ru(CH2CHCH2)2(cod)* → Ru(CH2CHCH2)(CH2CCH2)(cod)* + H*", "times": "1/2", "values": "as above"}, {"step": "Ru(CH2CHCH2)2(cod)* → Ru(CH2CHCH2)(CH2CHCH)(cod)* + H*", "times": "1/2", "values": "as above"}, {"step": "Ru(CH2CHCH2)(CH2CCH2)(cod)* → Ru(CH2CHCH2)(cod)* + CH2CCH2*", "times": "1/2", "rev-vdW-DF2": [-0.38, 0.45, 7.4, 8.4, 9.1], "r²SCAN+rVV10": [-0.39, 0.52, 6.7, 7.8, 8.6], "optB88-vdW": [-0.46, 0.32, 8.9, 9.6, 10.1], "RPBE": [-0.69, 0.3, 9.0, 9.7, 10.2], "bonds_at_the_saddle": "Ru–C 3.10 Å", "log10_prefactor": 12.4}, {"step": "Ru(CH2CHCH2)(CH2CHCH)(cod)* → Ru(CH2CHCH2)(cod)* + CH2CHCH*", "times": "1/2", "rev-vdW-DF2": [-0.14, 0.71, 6.0, 7.4, 8.3], "r²SCAN+rVV10": [-0.21, 0.73, 5.7, 7.2, 8.2], "optB88-vdW": [-0.05, 0.67, 6.4, 7.7, 8.6], "RPBE": [-0.31, 0.48, 8.5, 9.4, 10.1], "bonds_at_the_saddle": "Ru–C 2.96 Å", "log10_prefactor": 13.6}, {"step": "Ru(CH2CHCH2)(cod)* → Ru(cod)* + CH2CHCH2*", "values": "as above"}, {"step": "Ru(cod)* → Ru(cyclo[CCH2CH2CHCHCH2CH2CH])* + H*", "values": "as above"}, {"step": "Ru(cyclo[CCH2CH2CHCHCH2CH2CH])* → Ru* + cyclo[CCH2CH2CHCHCH2CH2CH]*", "values": "as above"}, {"step": "cyclo[CCH2CH2CHCHCH2CH2CH]* → cyclo[CCCH2CH2CHCHCH2CH2]* + H*", "values": "as above"}, {"step": "cyclo[CCCH2CH2CHCHCH2CH2]* → cyclo[CCCH2CH2CHCHCH2CH]* + H*", "values": "as above"}, {"step": "cyclo[CCCH2CH2CHCHCH2CH]* → cyclo[CCCH2CH2CCHCH2CH]* + H*", "values": "as above"}, {"step": "cyclo[CCCH2CH2CCHCH2CH]* → cyclo[CCCH2CH2CCCH2CH]* + H*", "values": "as above"}, {"step": "cyclo[CCCH2CH2CCCH2CH]* → CCH2CH2CCCH2CHC*", "values": "as above"}, {"step": "CCH2CH2CCCH2CHC* → CCH2CH2CCCHCHC* + H*", "values": "as above"}, {"step": "CCH2CH2CCCHCHC* → CCHCH2CCCHCHC* + H*", "values": "as above"}, {"step": "CCHCH2CCCHCHC* → CCH2CHC* + CCHCHC*", "values": "as above"}, {"step": "CCH2CHC* → CCHCHC* + H*", "values": "as above"}, {"step": "CH2CHCH2* → CH2CHCH* + H*", "values": "as above"}, {"step": "CH2CCH2* → CH2CCH* + H*", "times": "1/2", "rev-vdW-DF2": [-0.5, 0.41, 9.6, 10.2, 10.7], "r²SCAN+rVV10": [-0.56, 0.44, 9.4, 10.0, 10.5], "optB88-vdW": [-0.38, 0.46, 9.1, 9.8, 10.3], "RPBE": [-0.44, 0.44, 9.3, 10.0, 10.4], "bonds_at_the_saddle": "C–H 1.62 Å", "log10_prefactor": 13.8}, {"step": "CH2CHCH* → CH2CHC* + H*", "times": "3/2", "rev-vdW-DF2": [-0.35, 0.23, 11.4, 11.7, 11.9], "r²SCAN+rVV10": [-0.4, 0.23, 11.4, 11.7, 12.0], "optB88-vdW": [-0.33, 0.25, 11.2, 11.5, 11.8], "RPBE": [-0.34, 0.23, 11.4, 11.7, 11.9], "bonds_at_the_saddle": "C–H 1.57 Å", "log10_prefactor": 13.8}, {"step": "CH2CCH* → CH2C* + CH*", "times": "1/2", "rev-vdW-DF2": [-0.5, 0.78, 4.8, 6.2, 7.2], "r²SCAN+rVV10": [-0.6, 0.8, 4.5, 6.0, 7.0], "optB88-vdW": [-0.54, 0.76, 5.0, 6.4, 7.4], "RPBE": [-0.48, 0.77, 4.9, 6.3, 7.3], "bonds_at_the_saddle": "C–C 2.04 Å", "log10_prefactor": 13.1}, {"step": "CH2CHC* → CHCHC* + H*", "times": "3/2", "rev-vdW-DF2": [-0.23, 0.33, 10.7, 11.1, 11.4], "r²SCAN+rVV10": [-0.26, 0.33, 10.7, 11.1, 11.4], "optB88-vdW": [-0.18, 0.38, 10.1, 10.7, 11.0], "RPBE": [-0.17, 0.38, 10.1, 10.7, 11.1], "bonds_at_the_saddle": "C–H 1.59 Å", "log10_prefactor": 14.0}, {"step": "CH2C* → CHC* + H*", "times": "1/2", "rev-vdW-DF2": [-0.1, 0.81, 6.2, 7.5, 8.4], "r²SCAN+rVV10": [-0.18, 0.77, 6.6, 7.8, 8.7], "optB88-vdW": [0.03, 0.94, 4.8, 6.3, 7.4], "RPBE": [0.05, 0.93, 4.9, 6.4, 7.4], "bonds_at_the_saddle": "C–H 1.48 Å", "log10_prefactor": 14.6}, {"step": "CHC* → CH* + C*", "times": "1/2", "values": "as above"}, {"step": "CH* → C* + H*", "values": "as above"}, {"step": "CHCHC* + C* → CCHCHC*", "times": "3/2", "values": "as above"}, {"step": "2 H* → H2*, with no saddle by assumption", "times": "15/2", "note": "Many starts of H2* fell apart as they relaxed on the learned potential PET-MAD, so the simulation lets it split and rejoin with no saddle, beside any path that has one. DFT didn't test that.", "reaction_energy_eV": {"rev-vdW-DF2": 0.71, "r²SCAN+rVV10": 0.77, "optB88-vdW": 0.67, "RPBE": 0.66}}, {"step": "H2* → H2(g)", "times": "15/2", "rev-vdW-DF2": [0.52, 0.52, 9.1, 9.9, 10.5], "r²SCAN+rVV10": [0.69, 0.69, 7.3, 8.5, 9.3], "optB88-vdW": [0.44, 0.44, 9.9, 10.6, 11.1], "RPBE": [0.28, 0.28, 11.6, 12.0, 12.3], "log10_prefactor": 14.5}, {"step": "Ru* → Ru(s)", "values": "as above"}]}, "by_thermodynamics": {"about": "Each reactant's most favourable overall reaction by itself or with the film, whatever its rate, among the calculated solids and this network's gases, by rev-vdW-DF2's free energy at 300 °C.", "Ru(CH2CHCH2)2(cod)": {"reaction": "Ru(CH2CHCH2)2(cod)(g) → Ru(s) + 17/2 C(s) + 11/2 CH4(g)", "electronic energy, and free energy at 200, 300 and 400 °C with each gas at 1 bar, in eV": {"rev-vdW-DF2": [-6.22, -9.61, -10.24, -10.86], "r²SCAN+rVV10": [-6.38, -9.77, -10.4, -11.01], "optB88-vdW": [-6.31, -9.7, -10.33, -10.94], "RPBE": [-6.24, -9.63, -10.26, -10.87]}, "agreement": "The functionals agree on the sign at 300 °C, where they differ by up to 0.16 eV, or 2% of its mean size."}, "CH3CH(CH3)OH": {"reaction": "CH3CH(CH3)OH(g) → 1/2 C(s) + 1/2 CO2(g) + 2 CH4(g)", "electronic energy, and free energy at 200, 300 and 400 °C with each gas at 1 bar, in eV": {"rev-vdW-DF2": [-0.65, -1.7, -1.89, -2.07], "r²SCAN+rVV10": [-0.63, -1.68, -1.87, -2.05], "optB88-vdW": [-0.7, -1.75, -1.94, -2.12], "RPBE": [-0.94, -1.99, -2.18, -2.36]}, "agreement": "The functionals agree on the sign at 300 °C, where they differ by up to 0.31 eV, or 16% of its mean size."}}, "decomposition_in_the_gas": {"method": "Single points in Gaussian bases in our DFT code, on PBE0-D3(BJ) structures, for the single steps that a search with the learned potential OrbMol-v2 found likeliest. Saddles have transition-state theory's rates, and bonds that break without one a ceiling, from rejoining at every collision. The rates are for 10 Pa of the vapour in 100 Pa of N2, and are forward ones alone, so less is lost where the products rejoin. Surfaces, chains and routes of several steps aren't counted, and can be far faster. Against 5 measured rates of silanes' and aluminium alkyls' eliminations at high pressure, the rates were off by a mean factor of 18.1 in ωB97M-V, 19.8 in PBE0-D3(BJ) and 86.0 in r²SCAN-D4. As free-energy barriers, in ωB97M-V, 8 differences between them of over 0.2 eV (0.68 on average) were 29% off, and 100% had the right sign. So ωB97M-V missed our pass mark (tenfold, with differences under 50% off and 85% right in sign). No transition metal's rate was checked, nor the slowing at low pressure. These rates aren't in the simulation.", "Ru(CH2CHCH2)2(cod)": {"fastest_at_400_°C": "Ru(CH2CHCH2)2(cod) → Ru(CH2CHCH2)2 + cod", "doubts": ["A cyclic diene can pass its hydrogens to the metal and on to another ligand, or lose them as H2, in several steps, which the total lacks.", "Some of these results are doubtful; see the notes after them."], "log10 of a ceiling on the calculated channels' forward rate per second at 200, 300 and 400 °C": {"ωB97M-V": [-3.5, 0.9, 3.9], "PBE0-D3(BJ)": [-3.3, 1.1, 4.2], "r²SCAN-D4": [-2.5, 1.7, 4.6], "ωB97M(2)": [-7.9, -2.9, 0.6], "CCSD(T)": [-6.0, -1.3, 2.0]}, "notes_on_the_results": {"doubts": ["ωB97M-V's energy of Ru(CH2CHCH2)2(cod) → Ru(CH2CHCH2)2 + cod is 29 kJ/mol below CCSD(T)'s 273 (both electronic), so the main value is unsure.", "The energy of Ru(CH2CHCH2)2(cod) → Ru(CH2CHCH2)2 + cod by ωB97M(2) lies 37 kJ/mol outside the other functionals' 244 to 254 (all electronic). Either side may be wrong."]}}, "CH3CH(CH3)OH": {"fastest_at_400_°C": "CH3CH(CH3)OH → CH3CHCH2 + H2O", "log10 of the calculated channels' forward rate per second at 200, 300 and 400 °C": {"ωB97M-V": [-16.1, -10.9, -7.3], "PBE0-D3(BJ)": [-15.7, -10.5, -6.9], "r²SCAN-D4": [-14.0, -9.2, -5.6], "ωB97M(2)": [-16.6, -11.3, -7.6], "CCSD(T)": [-16.9, -11.6, -7.8]}}}}, "simulated_growth": {"about": "Simulated every 25 °C. Growth is the metal's atoms a nm² in the last cycle, and counts from 0.15. It's unlimited, as in chemical vapour deposition, if it's over 30 or if a dose of the precursor by itself still deposits over a quarter as much after 200 to 1,900 s of it, on the shared steps, which lack any traps or routes that this cycle's add. That deposit may then still be changing, by tenfold or more. What one reactant deposits otherwise is named at about that share, and etching is a net loss of the metal. Such rates assume an endless supply of gas. Self-limited growth needn't be saturated, since the cycle may clear the residues that stop a reactant by itself. A window is where growth is self-limited, the metal's share of the deposit is within 9 at.% of the film's, the precursor doesn't go on depositing with its residues, and no foreign solid is named. One is named only if it's favoured at the end of every dose (in unlimited growth, of the precursor's), among the elements and the incomplete set of compounds, nearly all binary, that were calculated. The face also has to hold over one atom a nm² of each of its foreign elements, even if only in whole ligands, so a solid may be favoured within a window too. Of several, the one that gains most for each of its atoms is named, though another may be more stable. All four functionals put every checked deposition from a halide, a carbonyl or RuO4 too far uphill, by about half of its enthalpy's mean size, so a lack of growth, or etching, may be false even where they agree.", "doubt": "The precursor's carbon has no sink in the model's main runs, so any that stays shuts the face, and limits the growth by assumption. A lack of deposition by the precursor alone, or a window's upper end, is therefore no sign that it's stable. In the other limit, if its carbon can also become graphite with no barrier, which may be too easy, the precursor alone first goes on depositing at 350 °C in rev-vdW-DF2. Only bare C atoms and chains become graphite, so any other fragments can jam the face, and delay that by over 100 K.", "rev-vdW-DF2": {"outcomes": {"50 to 650 °C": "no growth of Ru, with solid C favoured"}, "°C": [100, 150, 200, 250, 300, 350, 400], "Ru in a cycle": [0, 0, 0, 0, 0, 0, 0], "Ru from the precursor alone, with no sink for its carbon": [0, 0, 0, 0, 0, 0, 0], "Ru from the precursor alone, if its residues can form solids, and its carbon graphite, with no barrier": [0.02, 0, 0, 0, 0, 2.2, 2.2], "C left in broken ligands by its first dose": [15, 17, 17, 18, 18, 18, 18], "at_400_°C_where_the_cycles_give_no_growth": {"left_on_each_nm2": {"CCHCHC*": 4.4}, "most_limiting_step": "The face is still slowly filling with C, of which the doses remove less than they bring."}}, "r²SCAN+rVV10": {"outcomes": {"50 to 650 °C": "no growth of Ru, with solid C favoured"}, "°C": [100, 150, 200, 250, 300, 350, 400], "Ru in a cycle": [0, 0, 0, 0, 0, 0, 0], "Ru from the precursor alone, with no sink for its carbon": [0, 0, 0, 0, 0, 0, 0], "Ru from the precursor alone, if its residues can form solids, and its carbon graphite, with no barrier": [0.0094, 0, 0, 0, 0, 0, 2.2], "C left in broken ligands by its first dose": [15, 17, 17, 17, 18, 18, 18], "at_400_°C_where_the_cycles_give_no_growth": {"left_on_each_nm2": {"CCHCHC*": 4.4}, "most_limiting_step": "The face is still slowly filling with C, of which the doses remove less than they bring."}}, "optB88-vdW": {"outcomes": {"50 to 650 °C": "no growth of Ru, with solid C favoured"}, "°C": [100, 150, 200, 250, 300, 350, 400], "Ru in a cycle": [0, 0, 0, 0, 0, 0, 0], "Ru from the precursor alone, with no sink for its carbon": [0, 0, 0, 0, 0, 0, 0], "Ru from the precursor alone, if its residues can form solids, and its carbon graphite, with no barrier": [0, 0, 0, 0, 0, 2.2, 2.3], "C left in broken ligands by its first dose": [16, 17, 17, 18, 18, 18, 18], "at_400_°C_where_the_cycles_give_no_growth": {"left_on_each_nm2": {"CCHCHC*": 4.4}, "most_limiting_step": "None was found within a few cycles, but making C2H2* → C2H2(g) ten times faster both ways helps later. Over the last 20 of 200 more cycles the mean growth is 5.8e-06 with that haste, and 6.3e-07 without. No other step was followed so long."}}, "RPBE": {"outcomes": {"50 to 525 °C": "no growth of Ru", "550 to 650 °C": "no growth of Ru, with solid C favoured"}, "°C": [100, 150, 200, 250, 300, 350, 400], "Ru in a cycle": [0, 0, 0, 0, 0, 0, 0], "Ru from the precursor alone, with no sink for its carbon": [0, 0, 0, 0, 0, 0, 0], "Ru from the precursor alone, if its residues can form solids, and its carbon graphite, with no barrier": [0, 0, 0, 0, 0, 0, 0], "C left in broken ligands by its first dose": [0, 0, 0, 0, 0, 0, 0], "at_400_°C_where_the_cycles_give_no_growth": {"left_on_each_nm2": {"C*": 0.31}, "most_limiting_step": "Ru(CH2CHCH2)2(cod)* → Ru(CH2CHCH2)(CH2CHCH)(cod)* + H*, in the dose and purge of Ru(CH2CHCH2)2(cod). Its barrier on the bare face is 0.24 eV. Made ten times faster both ways, it raises the growth a few cycles later from 0.00017 to 0.001, the most of 53 tried that pile up no residue. Over the last 20 of 200 more cycles the mean growth is 0.00053 with that haste, and 0.00013 without."}}, "rev-vdW-DF2, if every adsorbate crowds every other": {"50 to 650 °C": "no growth of Ru, with solid C favoured"}}, "one_simulated_cycle": {"about": "Cycle 100 of rev-vdW-DF2's simulation at 400 °C, on each nm². Only the largest amounts are given.", "doses": [{"dose": "Ru(CH2CHCH2)2(cod)", "gases_given_off_less_taken_up": {}, "left_after_its_purge": {"CCHCHC*": 4.4}}, {"dose": "CH3CH(CH3)OH", "gases_given_off_less_taken_up": {}, "left_after_its_purge": {"CCHCHC*": 4.4}}]}, "simulated_window_up_to_400_°C": {"rev-vdW-DF2": "none", "r²SCAN+rVV10": "none", "optB88-vdW": "none", "RPBE": "none", "agreement": "No functional has one.", "rev-vdW-DF2, if every adsorbate crowds every other": "none"}}